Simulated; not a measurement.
{"formula": "Ba3Ga3Si2", "space_group": "Cmcm", "property": "plasma frequency and Fermi velocity", "method": {"name": "r²SCAN", "program": "The DFT code and BoltzTraP2 26.3.1", "known_error": "In our tests on 28 metals, its plasma frequencies missed the measured ones by 13% in the median and were mostly too high, most of all in the magnets Fe and FeSn, at 1.7 and 2.6 times the measured."}, "notes": ["BoltzTraP2 interpolated the bands from 220 irreducible k-points. The sums over the Fermi surface are at 300 K, without spin–orbit coupling. The plasma frequency is Drude's, unscreened. All electrons are taken to have one mean free path λ, which isn't calculated. Correlations that make electrons heavier are left out."], "values": {"plasma_frequency_eV": 2.16, "rms_fermi_velocity_1e5_m_per_s": 4.3, "resistivity_times_mean_free_path_1e-16_ohm_m2": 47.6, "lowest_plasma_frequency_eV": 1.24, "highest_plasma_frequency_eV": 3.16, "resistivity_times_mean_free_path_along_best_axis_1e-16_ohm_m2": 23.8, "resistivity_times_mean_free_path_along_worst_axis_1e-16_ohm_m2": 124}, "structure": {"cell": {"a": 4.283, "b": 12.789, "c": 16.727}, "sites": [["Ba", "4c", 0, 0.0152, 0.25], ["Ba", "8f", 0, 0.332, 0.0946], ["Ga", "4c", 0, 0.7337, 0.25], ["Ga", "8f", 0, 0.0657, 0.0529], ["Si", "8f", 0, 0.377, 0.618]], "relaxed_in": "r²SCAN", "starting_structure": "a calculated one from the Alexandria database"}, "ground_state": {"method": "r²SCAN", "program": "dft", "energy_above_hull_meV_per_atom": 51, "magnetic_order": "none"}, "notes_on_the_results": {"notes": ["The plasma frequency is 3.16 eV along a, 1.58 along b and 1.24 along c, with a root mean square of 2.16. On their own k-mesh, these sums have 0.28 states per eV and atom at the Fermi level.", "The resistivity times λ is 23.8 × 10⁻¹⁶ Ω m² along a, 77.2 along b and 124 along c, with a harmonic mean of 47.6."]}, "run_times": {"this_property": ["r²SCAN single point with band energies, 5 runs (16 atoms, 108 k-points): from 19 s (bands at 48 k-points) to 39 s (bands at 320 k-points) on 16 vCPUs (AMD EPYC), summing to 2.4 min.", "BoltzTraP2, band interpolation and Boltzmann transport, 3 runs (16 atoms, 7 bands): from 2 s (220 irreducible k-points) to 4 s (96 irreducible k-points) on 4 vCPUs (AMD EPYC), summing to 9 s.", "Together these used 39 vCPU-minutes."]}}